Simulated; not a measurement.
{"formula": "Sr(NO3)2", "space_group": "Pa-3", "property": "the elastic constants, and the bulk, shear and Young's moduli", "method": {"name": "small strains, starting from the crystal as relaxed in vdW-DF-cx", "program": "VASP 6.6.1", "run_in": "vdW-DF-cx", "as_run": ["VASP strained the relaxed crystal, in vdW-DF-cx."], "in_general": "The cell is strained slightly along each independent direction, its atoms are relaxed, and the elastic constants are read from the stresses, in the ground state's own method and magnetic order. The moduli are Hill's means for a dense polycrystal at 0 K. They say how a perfect crystal gives at first, and nothing of when it yields or breaks. Our DFT code, VASP or ABINIT gives the forces and stresses, and our own scripts fit the constants to them. Outside our DFT code they also relax the atoms, and they correct VASP's stress for its cutoff."}, "notes": ["VASP strained the relaxed crystal, in vdW-DF-cx."], "values": {"bulk_modulus_in_GPa": 34, "shear_modulus_in_GPa": 14, "Young's_modulus_in_GPa": 36}, "structure": {"cell": {"a": 7.77}, "sites": [["Sr", "4a", 0, 0, 0], ["N", "8c", 0.3434, 0.3434, 0.3434], ["O", "24d", 0.0243, 0.728, 0.7819]], "relaxed_in": "vdW-DF-cx", "starting_structure": "a measured one from the Crystallography Open Database"}, "notes_on_the_results": {"notes": ["Elastic constants in GPa (atoms relaxed under strains of about 1%): C₁₁ = 44.4, C₁₂ = 28.2, C₄₄ = 19.1.", "A polycrystal, by Hill's mean: bulk modulus 33.6 GPa, shear modulus 13.5 GPa, Young's modulus 35.8 GPa, Poisson's ratio 0.32."]}, "run_times": {"this_calculation": ["The learned potential PET-OMat, finite-difference Hessian to precondition DFT's relaxation, 3 runs (36 atoms): 13 to 15 s each on 4 vCPUs (AMD EPYC), summing to 42 s.", "VASP, vdW-DF-cx relaxation in a fixed cell for the elastic constants, 3 runs (36 atoms, 54 k-points): from 2.8 min (2 steps) to 17 min (5 steps) on 32 vCPUs, summing to 33 min.", "Together these used 17 vCPU-hours."]}}